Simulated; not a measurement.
{"formula": "Ca3Mg9Pd2", "space_group": "Immm", "property": "relaxed structure and formation energy", "method": {"name": "r²SCAN", "program": "dft", "known_error": "On alloys and other crystals with few anions or none in our tests, it missed measured formation enthalpies by 0.05 eV per atom and volumes by 1.5% on average. Its competing phases and elements may have used any of our builds. Put on one zero, their energies agreed within 0.13 meV per atom in nine of ten, but about one magnetic run in fifty ended in another state."}, "notes": ["A learned potential took the relaxation's first steps, and DFT finished it. No distortion of lower symmetry was looked for, except any that an order of spins or orbitals brings, so the crystal may be unstable against one.", "The hull is built from a list of measured and predicted phases of these elements, in the same method. Most of those were relaxed by a learned potential and then loosely by DFT, which in a few left the potential's cell as it was.", "In our tests the cohesive energies of 22 transition metals missed by 0.4 eV per atom on average, and a compound carries its elements' errors in proportion.", "The states at the Fermi level are averaged over about 0.1 eV.", "A label such as Ca1 counts that element's sites, in the structure's order.", "The formation energy is relative to fcc Ca, hcp Mg and fcc Pd (ferromagnetic in r²SCAN, unlike the real metal; the moments lower that metal by about 10 meV per Pd atom).", "Our list of phases has no other structure of this formula, so none was compared."], "structure": {"cell": {"a": 4.908, "b": 11.147, "c": 12.377}, "sites": [["Ca", "2a", 0, 0, 0], ["Ca", "4i", 0, 0, 0.3052], ["Mg", "2d", 0.5, 0, 0.5], ["Mg", "8l", 0, 0.2822, 0.1258], ["Mg", "8l", 0, 0.3598, 0.3688], ["Pd", "4h", 0, 0.1624, 0.5]], "relaxed_in": "r²SCAN", "before_relaxation": {"source": "a calculated one from the Alexandria database", "space_group": "Immm", "cell": {"a": 4.869, "b": 11.38, "c": 12.336}, "sites": [["Ca", "2a", 0, 0, 0], ["Ca", "4i", 0, 0, 0.3056], ["Mg", "2d", 0.5, 0, 0.5], ["Mg", "8l", 0, 0.281, 0.1256], ["Mg", "8l", 0, 0.3631, 0.3665], ["Pd", "4h", 0, 0.1665, 0.5]]}}, "values": {"formation_energy_eV_per_atom": -0.205, "energy_above_hull_meV_per_atom": 107, "cohesive_energy_eV_per_atom": 2.34, "band_gap_eV": 0.0, "states_at_fermi_level_per_eV_per_atom": 0.51, "unenhanced_sommerfeld_coefficient_mJ_per_K2_per_mol_of_atoms": 1.21, "density_g_per_cm3": 2.71, "volume_Å3_per_atom": 24.18, "magnetic_order": "none", "dimensions_of_bonding": 3, "is_polar": false, "nearest_neighbours_Å": {"Mg–Pd": 2.73, "Mg–Mg": 2.88, "Ca–Pd": 3.01, "Ca–Mg": 3.33}, "neighbours": {"Ca1": "12 Mg (8 at 3.33 and 4 at 3.51 Å) and 2 Ca at 3.78 Å", "Ca2": "2 Pd at 3.01 Å (74° apart), 12 Mg at 3.44 to 3.85 Å and 1 Ca at 3.78 Å", "Mg1": "4 Mg at 2.88 Å, 4 Pd at 3.05 Å and 4 Ca at 3.44 Å", "Mg2": "5 Mg at 2.88 to 3.13 Å, 2 Pd at 2.97 Å and 4 Ca (1 at 3.51, 2 at 3.56 and 1 at 3.85 Å)", "Mg3": "1 Pd at 2.73 Å, 5 Mg at 2.92 to 3.25 Å and 4 Ca (2 at 3.33 and 2 at 3.62 Å)", "Pd": "8 Mg (2 at 2.73, 4 at 2.97 and 2 at 3.05 Å) and 2 Ca at 3.01 Å"}, "shortest_distances_of_other_pairs_Å": {"Pd–Pd": 3.62}, "lowest_mixture_of_other_formulas": [{"formula": "CaMg2", "space_group": "P6_3/mmc", "share_of_atoms": 0.387, "formation_energy_eV_per_atom": -0.131, "structure_is_from": "the Materials Project"}, {"formula": "CaMg2Pd", "space_group": "Cmcm", "share_of_atoms": 0.341, "formation_energy_eV_per_atom": -0.476, "structure_is_by_analogy": true}, {"formula": "Mg26Pd7", "space_group": "Fm-3", "share_of_atoms": 0.272, "formation_energy_eV_per_atom": -0.366, "structure_is_by_analogy": true}], "energy_above_that_mixture_meV_per_atom": 107}, "notes_on_the_results": {"notes": ["No moments survive from a start with parallel spins."]}, "run_times": {"relaxation_and_ground_state": ["The learned potential PET-MAD, first guess at the structure, which DFT may not use (14 atoms): 13 s on 4 vCPUs (Intel Xeon).", "r²SCAN single point, 2 runs (14 atoms): 20 s (135 k-points, light settings) and 31 s (24 k-points, spin-polarised) on 4 vCPUs (Intel Xeon).", "r²SCAN single point, 2 runs (14 atoms): 10 s (320 k-points) and 18 s (135 k-points, spin-polarised, light settings) on 16 vCPUs (Intel Xeon).", "r²SCAN relaxation, 2 runs (14 atoms, 5 steps): 21 s (135 k-points) and 22 s (320 k-points) on 16 vCPUs (Intel Xeon).", "r²SCAN single point with band energies (14 atoms, 144 k-points, bands at 114 k-points): 26 s on 16 vCPUs (Intel Xeon).", "Together these used 30 vCPU-minutes."]}}